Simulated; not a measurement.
{"formula": "MnCr2Se4", "space_group": "Fd-3m", "property": "magnetic ground state among collinear orders", "method": {"name": "r²SCAN", "program": "dft", "known_error": "On insulators without a U in our tests, it told rightly whether a magnet has a net moment or is an antiferromagnet in 124 of 135, missed measured ordered moments by 0.4 μB on average, and gave an order to 9 of 22 that really have none. Its competing phases and elements may have used any of our builds. Put on one zero, their energies agreed within 0.13 meV per atom in nine of ten, but about one magnetic run in fifty ended in another state."}, "notes": ["The moments are spins alone, and a site's is that within a sphere whose radius is about 0.4 of its atom's shortest bond."], "caution": "Some of these results are doubtful; see the notes after them.", "values": {"magnetic_order": "ferromagnetic", "kind_of_order_is_decided_in_this_method": true, "net_moment_μB_per_formula_unit": 11.0, "magnetisation_T": 0.85, "site_moments_μB": {"Mn": 4.24, "Cr": 3.05, "Se": -0.09}, "list_of_orders": [{"order": "parallel spins", "energy_meV_per_magnetic_atom": 0}, {"order": "spins opposed in none of the Cr–Cr pairs at 3.77 Å and half of the Cr–Mn pairs at 4.42 Å", "energy_meV_per_magnetic_atom": 13.4}, {"order": "spins opposed in half of the Cr–Cr pairs at 3.77 Å and 1/4 of the Cr–Mn pairs at 4.42 Å", "energy_meV_per_magnetic_atom": 34}, {"order": "Cr opposed to Mn (spins opposed in none of the Cr–Cr pairs at 3.77 Å and all of the Cr–Mn pairs at 4.42 Å)", "energy_meV_per_magnetic_atom": 39}]}, "structure": {"origin_choice": 2, "cell": {"a": 10.66}, "sites": [["Mn", "8a", 0.125, 0.125, 0.125], ["Cr", "16d", 0.5, 0.5, 0.5], ["Se", "32e", 0.2608, 0.2608, 0.2608]], "relaxed_in": "r²SCAN", "starting_structure": "a calculated one from the Alexandria database"}, "ground_state": {"method": "r²SCAN", "program": "dft", "energy_above_hull_meV_per_atom": 0}, "notes_on_the_results": {"notes": ["By their coarse meshes of k-points, the list's energies can be several meV off.", "This is the lowest state found from eight collinear starts. The list's distances and energies, per Mn or Cr atom, are from rougher runs with fewer k-points, on the structure relaxed from parallel spins. With the two compared states relaxed and with the full k-points, the best other state lies 12.5 meV per Mn or Cr atom higher. The gap depends on the magnetic order: on the k-points of the final runs in r²SCAN, an order with opposed spins at +12.5 meV per Mn or Cr atom has a gap about 0.5 eV wider than the given order's. The list leaves out further states, from +36 up.", "Without a U, the gap in r²SCAN of a compound with moments on an open d shell can be several times too narrow."]}}